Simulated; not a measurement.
{"formula": "KLuBeF6", "space_group": "P2_1/m", "property": "effective masses", "method": {"name": "r²SCAN without spin–orbit coupling or phonons, as the bare bands' conductivity masses, averaged over each edge's carriers at 300 K", "program": "The DFT code and BoltzTraP2 26.3.1", "known_error": "We have no test on bands as narrow as its holes', whose masses depend strongly on the functional, and whose real carriers often hop as small polarons, while in our tests the electrons' masses of 12 semiconductors were 8% off HSE06's."}, "notes": ["A carrier's mass is the harmonic mean over directions.", "The distance to the next band is the least at one k-point, among the states within 0.1 eV of the edge.", "A density-of-states mass gives the effective density of states at 300 K, and can lie under the conductivity mass where a band isn't parabolic.", "Spin–orbit coupling on its heavy atoms can change the masses markedly.", "r²SCAN puts lutetium's filled 4f level too high, so it may form the valence top here or mix into it, where a real crystal's doesn't.", "Values are capped at 50 mₑ. A heavier mass is only rough, and the interpolation's noise can make it far too light.", "Coordinates of k are in the reciprocal axes of the conventional cell.", "The remaining notes are on the crystal's structure and ground state.", "r²SCAN puts Lu's filled 4f levels above fluorine's 2p band, so a fluoride's gap can be too narrow in r²SCAN. In our tests two Lu fluorides' gaps lay 1.2 to 1.3 eV under those with Y in place of Lu, against 0.2 to 0.3 in HSE06.", "The gap of a halide in r²SCAN is typically 25 to 35% too narrow, by our tests."], "caution": "Some of these results are doubtful; see the notes after them.", "values": {"electron_mass_mₑ": 0.61, "electron_masses_by_direction_mₑ": {"along b": 0.58, "at 2° from [101]": 0.59, "at 4° from [10−1]": 0.65}, "electron_density_of_states_mass_mₑ": 0.6, "effective_density_of_conduction_states_at_300_K_per_cm3": 1.2e+19, "conduction_bottom_at": "Γ", "distance_to_the_next_conduction_band_eV": 0.96, "hole_mass_mₑ": 25, "hole_masses_by_direction_mₑ": {"along b": 12, "along c": 25, "normal to the bc plane": "over 50"}, "hole_density_of_states_mass_mₑ": 18, "effective_density_of_valence_states_at_300_K_per_cm3": 1.9e+21, "valence_top_at": "zone-boundary point k = (0, 0, 0.5)", "distance_to_the_next_valence_band_eV": 0.0}, "structure": {"cell": {"a": 6.289, "b": 5.725, "c": 6.892, "beta": 112.96}, "sites": [["K", "2e", 0.0695, 0.25, 0.2072], ["Lu", "2e", 0.3873, 0.25, 0.8217], ["Be", "2e", 0.7672, 0.25, 0.5369], ["F", "2e", 0.552, 0.25, 0.5879], ["F", "2e", 0.9891, 0.25, 0.7435], ["F", "4f", 0.2291, 0.5329, 0.5963], ["F", "4f", 0.3221, 0.5017, 0.0379]], "relaxed_in": "r²SCAN", "starting_structure": "a calculated one from the Materials Project"}, "ground_state": {"method": "r²SCAN", "program": "dft", "energy_above_hull_meV_per_atom": 0, "magnetic_order": "none"}, "notes_on_the_results": {"notes": ["Holes, whose edge lies at the zone-boundary point k = (0, 0, 0.5): 12.5 mₑ along b, 25.3 along c and 500 normal to the bc plane, with a harmonic mean of 24.7. Their density-of-states mass, with all bands and valleys, is 17.6 mₑ. At the edge's own wavevector, the next band lies 0.11 eV lower. Among the states within 0.1 eV of the edge, that vertical distance falls to zero.", "HSE06 puts the valence top at zone-boundary point k = (0.5, 0, −0.5), so the holes' masses may differ from these."]}, "run_times": {"this_property": ["r²SCAN single point with band energies, 5 runs (18 atoms, 40 k-points): from 6 s (bands at 77 k-points) to 32 s (bands at 320 k-points) on 16 vCPUs, summing to 71 s.", "r²SCAN single point with band energies (18 atoms, 40 k-points, bands at 1 k-point): 13 s on 4 vCPUs (Intel Xeon).", "BoltzTraP2, band interpolation and Boltzmann transport (18 atoms, 15 bands, 243 irreducible k-points): 10 s on 4 vCPUs (Intel Xeon).", "Together these used 20 vCPU-minutes."]}}